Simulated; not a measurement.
{"formula": "Si3N4", "space_group": "P31c", "property": "point defect", "of": {"defect": "P on N's site", "site": ["N", "6c", 0.0034, 0.6852, 0.0386]}, "method": {"name": "HSE06 supercell at one k-point, with the atoms relaxed from where r²SCAN left them after a search in PBEsol, and corrected for its size", "program": "VASP 6.6.1, with our DFT code for the band gap and the permittivities, and pydefect 0.10.1 for the correction", "known_error": "This sort of defect wasn't checked systematically, but donors' levels deeper than 0.1 eV were 0.3 eV from measured ones on average, and anion vacancies' 0.5 eV; those tests had no relaxation in the hybrid."}, "notes": ["An electron that might trap itself beside it wasn't sought. Only the nearest neighbours are listed, so longer bonds may be left out. An element's sites are numbered in the order in which the structure lists them.", "The remaining notes are on the crystal's structure and ground state.", "The gap in r²SCAN is typically 20 to 30% too narrow, by our tests."], "caution": "Some of these results are doubtful; see the notes after them.", "structure": {"cell": {"a": 7.752, "c": 5.62}, "sites": [["Si", "6c", 0.082, 0.5125, 0], ["Si", "6c", 0.0863, 0.8329, 0.2921], ["N", "2a", 0, 0, 0.2927], ["N", "2b", "1/3", "2/3", 0.9444], ["N", "6c", 0.0034, 0.6852, 0.0386], ["N", "6c", 0.0455, 0.3902, 0.2727]], "relaxed_in": "r²SCAN", "starting_structure": "a calculated one from the Materials Project"}, "values": {"host_band_gap_eV": 6.13, "stable_charges": [2, 1, 0, -2], "transition_levels": [{"charges": "+2/+1", "above_valence_band_eV": 0.59, "below_conduction_band_eV": 5.55}, {"charges": "+1/0", "above_valence_band_eV": 0.96, "below_conduction_band_eV": 5.17}, {"charges": "0/-2", "above_valence_band_eV": 5.01, "below_conduction_band_eV": 1.12}]}, "ground_state": {"method": "r²SCAN", "program": "our DFT code", "energy_above_hull_meV_per_atom": 0, "magnetic_order": "none"}, "notes_on_the_results": {"notes": ["Charges from +4 to −4 were calculated, in a supercell of 84 atoms whose images lie 9.6 Å apart. There, at one mean-value k-point, away from Γ, VASP relaxed 115 defect structures with PBEsol, and then, with r²SCAN, the best at each charge that the defect held. A relaxation stops, often at its first step in the second functional, once it is predicted to gain under 4 meV more in the first or 8 meV in the second, and that gain is counted. One that runs out of steps may have up to 50 meV left. The size correction (after Kumagai and Oba) uses a static permittivity of 7.6 to 7.8 by axis. Each of three sites of N had its own search through the charges. The numbers here are for the site N3, on which the defect costs least in r²SCAN, to within 0.1 eV, in mid-gap. Of the four sites that N has, only three were calculated.", "VASP then relaxed the perfect cell and nine of the defect's structures in HSE06, on the same lattice. The perfect cell's atoms moved by up to 0.01 Å, which gained 0.00 eV, and the defect's structures were given the same moves beforehand. The valence-band top is the perfect cell's highest level, moved by r²SCAN's step from its k-point to the true top, and the gap of 6.1 eV is HSE06's by our DFT code.", "With r²SCAN, VASP also ran the states that are stable or nearly so in a larger supercell, of 168 atoms whose images lie 13.4 Å apart, but at a charge of +3, a carrier that was held in the first cell didn't stay localised there. So they all keep the first cell's energies, of which that state's is less sure than usual.", "As the Fermi level rises through the gap, the defect's charge goes from +2 to +1, then 0, then −2. (+2/+1) lies 0.59 eV above the valence-band top and 5.55 eV below the conduction-band bottom. (+1/0) lies 0.96 eV above the valence-band top and 5.17 eV below the conduction-band bottom. (0/−2) lies 5.01 eV above the valence-band top and 1.12 eV below the conduction-band bottom. It takes more than one electron at once (negative U), and there the charge −1 lies 0.49 eV higher.", "Counting from the valence-band top, the study from r²SCAN's energies, in the same gap, has (+2/+1) at 0.43 eV; (+1/0) at 1.13 eV; (0/−2) at 5.09 eV.", "At a charge of 0, it has 3 Si at 2.08 to 2.12 Å, where N had 3 Si at 1.73 Å, and lies 0.7 Å off the site. At a charge of +1, with one unpaired electron and 59% of the atoms' spin on one P, it has 3 Si at 2.11 to 2.16 Å, where N had 3 Si at 1.73 Å, and lies 0.5 Å off the site. At a charge of −2, it has 3 Si at 2.08 to 2.30 Å, where N had 3 Si at 1.73 Å, and lies 0.5 Å off the site, and one Si atom has moved 0.7 Å away from the defect's site. At a charge of +2, it has 1 N at 1.93 Å and 2 Si at 2.15 to 2.20 Å, where N had 3 Si at 1.73 Å, and lies 1.0 Å off the site.", "At a charge of −4 it can rearrange, but the best such structure that was found misses being stable by 0.22 eV where it comes nearest: it has 3 Si at 2.25 to 2.40 Å and 2 N at 2.65 to 2.70 Å, where N had 3 Si at 1.73 Å and 1 N at 2.88 Å, and lies 1.9 Å off the site.", "The defect's own relaxation in HSE06 gained 0.04 eV at +4, 0.19 eV at +3, 0.02 eV at +2, 0.02 eV at +1, 0.02 eV at 0, 0.02 eV at −1, 0.02 eV at −2, 0.01 eV at −3 and 0.01 eV at −4.", "The following capture's numbers are only for information, and aren't settled, since one of its two states isn't counted as stable. At a charge of −2 the defect can capture a hole from the valence-band top, which frees 4.52 eV. The atoms then move, by 5.7 amu^½ Å in mass-weighted distance, and give 1.52 eV to phonons, so the emission peaks at 3.01 eV. Of that relaxation, 0.16 eV is the correction for the cell's size, mostly for the ions' polarisation beyond it. The motion and its forces are only those within the cell. By the forces that set off that motion, the phonons' mean energy is 82 meV, and so the Huang–Rhys factor is 18. That makes the band 0.83 eV wide at half its height in the cold, and 0.87 eV at 300 K. The two states' parabolas cross 1.5 eV up, which is the classical barrier to capture without light. Any error in HSE06's gap passes into these energies. This capture is at the level (−1/−2), 4.52 eV above the valence-band top and 1.61 eV below the conduction-band bottom. That isn't among the levels above, since the state at a charge of −1 misses being stable by 0.49 eV where it comes nearest. In that state, with one unpaired electron and 57% of the atoms' spin on one Si, one P and one N, it has 3 Si at 2.09 to 2.23 Å, where N had 3 Si at 1.73 Å, and lies 1.0 Å off the site.", "The levels on the other sites are only for information, and are from r²SCAN's energies, counted from HSE06's valence-band top. On N4 it costs 0.02 eV more in mid-gap, and has (+2/+1) at 0.22 eV; (+1/0) at 1.43 eV; (0/−2) at 5.45 eV; (−2/−3) at 5.51 eV. On N1 it costs 0.82 eV more in mid-gap, and has (+2/+1) at 1.88 eV; (+1/0) at 2.29 eV; (0/−2) at 5.56 eV.", "In the study in r²SCAN, the last hole at a charge of +2 is bound hardly more deeply, if at all, than one that traps itself in the perfect crystal, which gains perhaps 0.29 eV with its self-interaction avoided. So it may belong or pass to the host, and that charge may not be stable. HSE06 often makes so wide a gap too narrow, by a few tenths of an eV or, in the widest, by over 2 eV, so levels may lie further from one edge or both than is given, and one just inside the true gap may be missed.", "Another form of this crystal is 3 meV per atom lower, so this one may be unstable to a distortion that this supercell can't hold."]}, "run_times": {"this_property": ["Our DFT code, r²SCAN single point (28 atoms, 36 k-points): 8 s on 4 vCPUs (AMD EPYC).", "Our DFT code, HSE06 single point with band energies (28 atoms, 24 k-points, bands at 1 k-point): 51 s on 16 vCPUs (AMD EPYC).", "Our DFT code, r²SCAN single point with band energies (28 atoms, 80 k-points, bands at 4 k-points): 10 s on 4 vCPUs (AMD EPYC).", "Our DFT code, r²SCAN DFPT Γ-point phonons, permittivity and Born charges with their ground state (28 atoms, 36 k-points, 36-point k-mesh for the density and further k-points of its own for the field's response): 52 s on 16 vCPUs (AMD EPYC).", "pydefect, finite-size charge corrections, 145 runs: 2 to 4 s each on 4 vCPUs, summing to 5.4 min.", "Its runs, timed or not, include those on the perfect crystal, and the semilocal search for the defect's structures."]}}